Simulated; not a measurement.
{"series": "A free film of polar orthorhombic (Pca2₁) ZrO2 with (111) faces, 8 layers of cations thick, at its crystal's own lattice, with 4 × (H2O taken up) on each face of the cell", "what_changes": "what cancels the polarisation's bound charge", "about": "These values are gathered from the members' own records, and the series may have further members that aren't given here. A pair of members is compared in the methods that have both. The methods disagree on it if two put it in opposite orders, each by more than any stated margin, and it's otherwise too close to tell if one is within that margin. Signs are counted likewise. A percentage is null where the mean size is within the margin. Agreement between methods doesn't show that they're right.", "quantities": [{"quantity": "the film's energy over the compound's usual crystal, against free H2O at 0 K, in meV per cation", "methods_and_checks": [{"for": ["nothing"], "about": "Single points, in VASP unless another code is named, on r²SCAN+rVV10 structures that the learned potential PET-MAD searched, at 0 K with static nuclei. One-shot HSE06 is HSE06's energy and levels on r²SCAN+rVV10's orbitals, without self-consistency. r²SCAN+rVV10's adsorption energies of water, with no vibrations, against 10 heats measured on oxides' powders: 39% off on average (our mark is 25%), and 10 are too large in size; the changes between them are 59% off (mark 50%), and 26 of 33 go the right way. This missed our marks. r²SCAN+rVV10's adsorption energies of water and ammonia, with no vibrations, against 6 from thermal desorption off single faces of TiO2 and MgO: 24% off on average (our mark is 25%), and 5 are too large in size; the changes between them are 40% off (mark 50%), and 6 of 6 go the right way. This met our marks. r²SCAN+rVV10's surface energies with water, against 7 measured on powders: 62% off on average (our mark is 25%), and 0 are too large in size; the changes between them are 92% off (mark 50%), and 13 of 17 go the right way. This missed our marks. A search with twice the effort, from another seed, found a lower form, by over 0.02 J/m², in 3 of 34 films with an ending or moved ions that keep their phase. The largest gain was 0.09 J/m², or 8% of their mean surface energy. The records give the forms so found, but a film with no such start may have missed as much."}, {"for": ["1 × (H⁺ taken off on the polarisation's positive face and H⁺ added on its negative one)"], "about": "Single points, in VASP unless another code is named, on r²SCAN+rVV10 structures that the learned potential PET-MAD searched, at 0 K with static nuclei. One-shot HSE06 is HSE06's energy and levels on r²SCAN+rVV10's orbitals, without self-consistency. It hasn't been checked against measurements. A search with twice the effort, from another seed, found a lower form, by over 0.02 J/m², in 3 of 34 films with an ending or moved ions that keep their phase. The largest gain was 0.09 J/m², or 8% of their mean surface energy. The records give the forms so found, but a film with no such start may have missed as much."}], "members": [{"member": "nothing", "note": "Its faces have over 11 μC/cm² of uncancelled charge. Some of its molecules are on no cation, and its levels depend on how those are turned, so they aren't compared.", "r²SCAN+rVV10": 18.7, "r²SCAN": 25.8, "PBEsol": 17.8, "LDA": -50.3, "one-shot HSE06": 57.3}, {"member": "1 × (H⁺ taken off on the polarisation's positive face and H⁺ added on its negative one)", "note": "Some of its molecules are on no cation, and its levels depend on how those are turned, so they aren't compared.", "r²SCAN+rVV10": -22.2, "r²SCAN": -10.4, "PBEsol": -19.0, "LDA": -90.8, "one-shot HSE06": 30.5}], "agreement": {"margin": 3.0, "all methods": {"on_each_member's_sign": {"agree": 0, "disagree": 2}, "on_each_pair's_order": {"agree": 1, "disagree": 0}}, "r²SCAN against r²SCAN+rVV10": {"on_each_member's_sign": {"agree": 2, "disagree": 0}, "on_each_pair's_order": {"agree": 1, "disagree": 0}, "mean_difference": 9.45, "mean_absolute_difference_as_percent_of_the_mean_size": 46.2, "mean_absolute_difference_in_changes_between_members_as_percent_of_their_mean_size": 11.5}, "PBEsol against r²SCAN+rVV10": {"on_each_member's_sign": {"agree": 2, "disagree": 0}, "on_each_pair's_order": {"agree": 1, "disagree": 0}, "mean_difference": 1.15, "mean_absolute_difference_as_percent_of_the_mean_size": 10.0, "mean_absolute_difference_in_changes_between_members_as_percent_of_their_mean_size": 10.0}, "LDA against r²SCAN+rVV10": {"on_each_member's_sign": {"agree": 1, "disagree": 1}, "on_each_pair's_order": {"agree": 1, "disagree": 0}, "mean_difference": -68.8, "mean_absolute_difference_as_percent_of_the_mean_size": 336.4, "mean_absolute_difference_in_changes_between_members_as_percent_of_their_mean_size": 1.0}, "one-shot HSE06 against r²SCAN+rVV10": {"on_each_member's_sign": {"agree": 1, "disagree": 1}, "on_each_pair's_order": {"agree": 1, "disagree": 0}, "mean_difference": 45.6, "mean_absolute_difference_as_percent_of_the_mean_size": 223.2, "mean_absolute_difference_in_changes_between_members_as_percent_of_their_mean_size": 34.5}}}, {"quantity": "the polar shift in the film's middle, as a percentage of the crystal's", "methods_and_checks": ["Single points, in VASP unless another code is named, on r²SCAN+rVV10 structures that the learned potential PET-MAD searched, at 0 K with static nuclei. One-shot HSE06 is HSE06's energy and levels on r²SCAN+rVV10's orbitals, without self-consistency. It hasn't been checked against measurements. A search with twice the effort, from another seed, found a lower form, by over 0.02 J/m², in 3 of 34 films with an ending or moved ions that keep their phase. The largest gain was 0.09 J/m², or 8% of their mean surface energy. The records give the forms so found, but a film with no such start may have missed as much. With hydrogen on the faces, the levels depend on which of several nearly tied arrangements is lowest. In 33 of our first 94 watered films with several forms, those within 0.1 eV of each other differed by over 0.5 eV in the vacuum's step, and by up to 1.9 eV, or 30% of an ionisation energy."], "members": [{"member": "nothing", "note": "Its faces have over 11 μC/cm² of uncancelled charge. Some of its molecules are on no cation, and its levels depend on how those are turned, so they aren't compared.", "r²SCAN+rVV10": 71.0}, {"member": "1 × (H⁺ taken off on the polarisation's positive face and H⁺ added on its negative one)", "note": "Some of its molecules are on no cation, and its levels depend on how those are turned, so they aren't compared.", "r²SCAN+rVV10": 104.0}]}]}